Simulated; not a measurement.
{"formula": "CoF2", "space_group": "Pa-3", "property": "electric field gradients and quadrupole couplings", "method": {"name": "r²SCAN+U (U = 2.3 eV on Co)", "program": "dft", "known_error": "In our tests on 74 crystals, none a known magnet or with a U, 83 quadrupole couplings lay typically 10% from the measured ones, but small ones can be far off, and in four salts with nearly degenerate d orbitals Fe's Mössbauer splittings were mostly 1.6 to 3 times too large."}, "notes": ["The gradients are for atoms at rest. Vzz is the tensor's principal value of largest size. A coupling is the size of eQVzz/h, for the isotope's tabulated quadrupole moment Q (Stone, IAEA, INDC(NDS)-0833, 2021).", "The gradients are those of the magnetic state, whose order, uneven filling of the orbitals or slight distortion can give a site a gradient or an asymmetry that the structure's symmetry forbids. Where it makes a site's atoms differ, the largest is given. An NQR line leaves out the hyperfine field of that order, which would split it.", "The remaining notes are on the crystal's structure and ground state.", "In our tests on five chlorides and bromides, the gap in r²SCAN with a U was up to 1.5 eV too narrow. We have tested no fluoride, whose gap may be several eV too narrow.", "r²SCAN+U can choose the wrong magnetic order, or give one to a crystal that really has none."], "caution": "The crystal's structure or ground state is in some doubt; see the notes after the results.", "structure": {"cell": {"a": 5.052}, "sites": [["Co", "4a", 0, 0, 0], ["F", "8c", 0.3342, 0.3342, 0.3342]], "relaxed_in": "r²SCAN+U (U = 2.3 eV on Co)", "starting_structure": "a calculated one from the Materials Cloud three-dimensional crystals database, as copied in the data set Massive Atomic Diversity"}, "values": {"sites": {"Co": {"Vzz_1e21_V_per_m2": 8.51, "asymmetry": 0.04, "Vzz_axis": "along ⟨111⟩", "isotope": "59Co", "quadrupole_coupling_size_MHz": 86.4, "highest_NQR_line_MHz": 18.5}, "F": {"Vzz_1e21_V_per_m2": -8.02, "asymmetry": 0.02}}}, "ground_state": {"method": "r²SCAN+U", "program": "dft", "energy_above_hull_meV_per_atom": 25, "magnetic_order": "antiferromagnetic"}, "notes_on_the_results": {"notes": ["Among the atoms of Co, Vzz lies along 4 different directions.", "By Löwdin's projections, Co's d orbitals hold 7.18 electrons, and dxy + dx²−y² − (dxz + dyz)/2 − dz² is +0.19, with z along the axis of Vzz. These counts move charge from anions to cations, so they compare only between sites with like neighbours, and to about 0.03 electron. A positive imbalance makes Vzz more positive, but uneven p orbitals, which aren't counted, often outweigh it.", "The remaining notes are on the crystal's structure and ground state.", "The crystal lies 25 meV per atom above another structure of this formula, a measured one (COD 2103614) in space group P4_2/mnm.", "The electrons with a U may settle in several states, and this is the lowest that a search found in this cell."]}, "run_times": {"this_property": ["r²SCAN+U single point with electric field gradients (12 atoms, 432 k-points, spin-polarised): 32 s on 16 vCPUs (AMD EPYC).", "r²SCAN+U single point (12 atoms, 432 k-points, spin-polarised): 45 s on 16 vCPUs (AMD EPYC).", "Together these used 21 vCPU-minutes."]}}